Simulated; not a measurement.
{"formula": "Ag2S2O7", "space_group": "P-1", "property": "elastic stiffness", "method": {"name": "r²SCAN, from the stresses under strains of about 1% with the atoms relaxed, at 0 K", "program": "dft", "known_error": "In our tests of r²SCAN on semiconductors and insulators without moments, the bulk modulus was typically 6% from the measured one (167 crystals), and the shear modulus 4%, mostly too high (57)."}, "notes": ["The constants are the independent ones, in Voigt's notation, with x along a and y in the plane of a and b.", "The first three moduli are a polycrystal's, as Hill's means of Reuss's and Voigt's bounds, and they give the sound speeds and the Debye temperature. The hydrostatic bulk modulus is a single crystal's, in the limit of zero pressure. The minimum conductivity is Cahill's estimate of what vibrations alone would carry in the same solid fully disordered, at high temperature, and isn't the crystal's.", "An elastically stable crystal can still have unstable vibrations.", "The remaining notes are on the crystal's structure and ground state.", "r²SCAN puts Cu's and Ag's filled d levels too high, so such a compound's gap is typically 0.8 to 1.5 eV too narrow, and can close."], "caution": "Some of these results are doubtful; see the notes after them.", "structure": {"cell": {"a": 6.783, "b": 6.818, "c": 6.924, "alpha": 87.13, "beta": 63.37, "gamma": 85.08}, "sites": [["Ag", "2i", 0.2022, 0.3806, 0.2889], ["Ag", "2i", 0.205, 0.8697, 0.9328], ["S", "2i", 0.2895, 0.3759, 0.777], ["S", "2i", 0.3012, 0.8766, 0.3793], ["O", "2i", 0.1431, 0.9025, 0.6031], ["O", "2i", 0.1612, 0.4405, 0.663], ["O", "2i", 0.1804, 0.2393, 0.9578], ["O", "2i", 0.2374, 0.7498, 0.2573], ["O", "2i", 0.3836, 0.5313, 0.8376], ["O", "2i", 0.3941, 0.0557, 0.2632], ["O", "2i", 0.4931, 0.2481, 0.5909]], "relaxed_in": "r²SCAN", "starting_structure": "a calculated one from the Materials Project"}, "values": {"bulk_modulus_GPa": 42.3, "shear_modulus_GPa": 10.6, "young_modulus_GPa": 29.4, "poisson_ratio": 0.38, "elastically_stable": true, "elastic_constants_GPa": {"C11": 66.9, "C12": 44.1, "C13": 35.4, "C22": 70.5, "C23": 33.6, "C33": 59.2, "C44": 11.4, "C55": 14.2, "C66": 9.3, "C14": -0.2, "C15": -1.0, "C16": -2.9, "C24": -4.4, "C25": 5.2, "C26": -4.5, "C34": -7.1, "C35": 9.7, "C36": 0.7, "C45": 1.0, "C46": -0.7, "C56": 4.8}, "density_g_per_cm3": 4.56, "hydrostatic_bulk_modulus_GPa": 37.6, "bulk_modulus_bounds_GPa": [37.6, 47.0], "shear_modulus_bounds_GPa": [8.7, 12.5], "universal_anisotropy_index": 2.5, "bulk_over_shear_modulus": 3.98, "young_moduli_along_x_y_z_GPa": [27.5, 33.7, 27.3], "linear_compressibilities_along_x_y_z_per_TPa": [0.02, 9.92, 16.7], "longitudinal_sound_speed_km_per_s": 3.52, "transverse_sound_speed_km_per_s": 1.53, "mean_sound_speed_km_per_s": 1.72, "debye_temperature_K": 218, "minimum_lattice_thermal_conductivity_W_per_m_K": 0.66}, "ground_state": {"method": "r²SCAN", "program": "dft", "energy_above_hull_meV_per_atom": 0, "magnetic_order": "none"}, "notes_on_the_results": {"notes": ["The crystal is so anisotropic that its polycrystal's shear modulus, and what follows from that, is only a rough guide."]}, "run_times": {"this_property": ["r²SCAN relaxation in a fixed cell for the elastic constants, 13 runs (22 atoms, 72 k-points): from 21 s (6 steps) to 35 s (9 steps) on 16 vCPUs (AMD EPYC), summing to 6.0 min."]}}